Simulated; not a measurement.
{"formula": "WRu7", "space_group": "P-6m2", "property": "Raman spectrum", "method": {"name": "harmonic modes at Γ, from force constants by perturbation theory in r²SCAN", "program": "The DFT code, with our own scripts for the modes and their symmetries", "known_error": "In our tests on 8 metals, half of 23 measured Raman lines were met within 2.1%, but three were 13 to 15% off."}, "notes": ["The lines' areas aren't calculated.", "The k-points can move a metal's low modes far: in our tests a denser mesh raised one by half in one metal, and made a large imaginary one real in another.", "The values leave out spin–orbit coupling."], "caution": "Some of these results are doubtful; see the notes after them.", "values": {"lines_allowed_by_symmetry": 9, "strongest_line_cm-1": null, "strongest_line_percent_of_area": null, "strongest_line_efficiency_1e-9_per_cm_per_sr": null, "total_efficiency_1e-9_per_cm_per_sr": null, "lines": [{"frequency_cm-1": 120, "symmetry": "E′", "kinetic_energy_and_motion": "Ru 59%, W 41%"}, {"frequency_cm-1": 161, "symmetry": "E″", "kinetic_energy_and_motion": "Ru 100%"}, {"frequency_cm-1": 170, "symmetry": "E′", "kinetic_energy_and_motion": "Ru 71%, W 29%"}, {"frequency_cm-1": 178, "symmetry": "E′", "kinetic_energy_and_motion": "Ru 99%"}, {"frequency_cm-1": 184, "symmetry": "E″", "kinetic_energy_and_motion": "Ru 100%"}, {"frequency_cm-1": 201, "symmetry": "E′", "kinetic_energy_and_motion": "Ru 91%"}, {"frequency_cm-1": 216, "symmetry": "A1′", "kinetic_energy_and_motion": "Ru 100%"}, {"frequency_cm-1": 226, "symmetry": "E′", "kinetic_energy_and_motion": "Ru 100%"}, {"frequency_cm-1": 234, "symmetry": "A1′", "kinetic_energy_and_motion": "Ru 100%"}], "optical_modes_by_where_symmetry_allows_them": {"Raman": "2A1′ + 2E″", "infrared": "3A2″", "Raman and infrared": "5E′", "neither Raman nor infrared": "2A2′"}}, "structure": {"cell": {"a": 5.44, "c": 4.299}, "sites": [["W", "1a", 0, 0, 0], ["Ru", "1d", "1/3", "2/3", 0.5], ["Ru", "3j", 0.4966, 0.5034, 0], ["Ru", "3k", 0.8309, 0.1691, 0.5]], "relaxed_in": "r²SCAN", "starting_structure": "an ordered model of a disordered alloy, made by putting other elements into a structure from the Materials Project or the Crystallography Open Database and relaxing it with the learned potential PET-OMat"}, "ground_state": {"method": "r²SCAN", "program": "dft", "energy_above_hull_meV_per_atom": 0, "magnetic_order": "none"}, "notes_on_the_results": {"notes": ["In r²SCAN the crystal has no gap, so any laser would be in resonance.", "A separate calculation of its harmonic spectrum, by frozen waves, found no imaginary mode at its own wavevectors."]}, "run_times": {"this_property": ["r²SCAN DFPT Γ-point phonons with their ground state (8 atoms, 972 k-points): 15 min on 16 vCPUs (AMD EPYC)."]}}